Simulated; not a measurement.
{"formula": "Tl3Y2AcSe6", "space_group": "C2/m", "property": "Bader charges", "method": {"name": "r²SCAN+rVV10, with Bader's analysis of the density", "program": "our DFT code", "known_error": "In our tests on over 100 crystals, our DFT code's and VASP's mean charges of an element differed by 0.01 e in the median, and by about 0.3 e at most, in perchlorates, where our DFT code's match a calculation with all the electrons."}, "notes": ["A Bader charge is not an oxidation state: in a salt it's usually smaller, and in an alloy it also counts how the atoms share the space.", "Our own script averages the atoms' charges, and gives any maximum of the density on a bond between two like atoms of a non-metal or metalloid to those atoms.", "The values leave out spin–orbit coupling.", "The remaining notes are on the crystal's structure and ground state.", "The gap in r²SCAN+rVV10 is typically 20 to 30% too narrow, by our tests."], "values": {"mean_charges_e": {"Tl": 0.57, "Y": 1.96, "Ac": 1.98, "Se": -1.27}, "mean_basin_volumes_Å3": {"Tl": 31.5, "Y": 15.5, "Ac": 25.3, "Se": 35.4}}, "structure": {"cell": {"a": 7.417, "b": 12.813, "c": 8.038, "beta": 107.84}, "sites": [["Tl", "2a", 0, 0, 0], ["Tl", "4g", 0, 0.3376, 0], ["Y", "4h", 0, 0.1668, 0.5], ["Ac", "2d", 0, 0.5, 0.5], ["Se", "4i", 0.2154, 0, 0.7074], ["Se", "8j", 0.2478, 0.3231, 0.7128]], "relaxed_in": "r²SCAN+rVV10", "starting_structure": "a calculated one from the Alexandria database"}, "ground_state": {"method": "r²SCAN+rVV10", "program": "our DFT code", "energy_above_hull_meV_per_atom": 22, "magnetic_order": "none"}, "run_times": {"this_property": ["Our DFT code, r²SCAN+rVV10 single point with Bader charges (12 atoms, 5×5×5 k-mesh): 22 s on 16 vCPUs (Intel Xeon)."]}}